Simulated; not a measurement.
{"formula": "MnIr2Zn", "space_group": "Fm-3m", "property": "relaxed structure and formation energy", "method": {"name": "r²SCAN", "program": "our DFT code", "known_error": "On magnetic metals in our tests, it missed measured formation enthalpies by 0.08 eV per atom and volumes by 2% on average. Its competing phases and elements may have used any of our builds. Put on one zero, their energies agreed within 0.13 meV per atom in nine of ten, but about one magnetic run in fifty ended in another state."}, "notes": ["A learned potential took the relaxation's first steps, and DFT finished it. No distortion of lower symmetry was looked for, except any that an order of spins or orbitals brings, so the crystal may be unstable against one.", "The values with spin–orbit coupling rest on a further run, with no atom moved and the spins started along c. All the others leave it out. In our tests on six compounds, our DFT code and VASP differed by 0.01 eV per atom on average in the coupling's effect on the formation energy.", "The hull is built from a list of measured and predicted phases of these elements, in the same method. Most of those were relaxed by a learned potential and then loosely by DFT, which in a few left the potential's cell as it was.", "In our tests the cohesive energies of 22 transition metals missed by 0.4 eV per atom on average, and a compound carries its elements' errors in proportion.", "The states at the Fermi level are averaged over about 0.1 eV.", "The formation energy is relative to antiferromagnetic δ-Mn (lower in r²SCAN than its usual form), fcc Ir and hcp Zn.", "Our list of phases has no other structure of this formula, so none was compared.", "The relaxed crystal is itself among the listed phases, one from the Materials Project.", "r²SCAN can give a metal moments that are too large, or that the real one lacks, and can choose the wrong order."], "structure": {"cell": {"a": 6.011}, "sites": [["Mn", "4a", 0, 0, 0], ["Ir", "8c", 0.25, 0.25, 0.25], ["Zn", "4b", 0.5, 0.5, 0.5]], "relaxed_in": "r²SCAN", "before_relaxation": {"source": "a calculated one from the Materials Project", "space_group": "Fm-3m", "cell": {"a": 6.011}, "sites": [["Mn", "4a", 0, 0, 0], ["Ir", "8c", 0.25, 0.25, 0.25], ["Zn", "4b", 0.5, 0.5, 0.5]]}}, "values": {"formation_energy_eV_per_atom": -0.341, "energy_above_hull_meV_per_atom": 15, "cohesive_energy_eV_per_atom": 5.08, "band_gap_eV": 0.0, "states_at_fermi_level_per_eV_per_atom": 0.53, "unenhanced_sommerfeld_coefficient_mJ_per_K2_per_mol_of_atoms": 1.25, "density_g_per_cm3": 15.43, "volume_Å3_per_atom": 13.58, "magnetic_order": "antiferromagnetic", "kind_of_order_is_decided_in_this_method": true, "net_moment_μB_per_formula_unit": 0.0, "formation_energy_with_spin_orbit_eV_per_atom": -0.325, "band_gap_with_spin_orbit_eV": 0.0, "states_at_fermi_level_with_spin_orbit_per_eV_per_atom": 0.55, "dimensions_of_bonding": 3, "is_polar": false, "nearest_neighbours_Å": {"Ir–Zn": 2.6, "Mn–Ir": 2.6}, "neighbours": {"Mn": "8 Ir at 2.60 Å and 6 Zn at 3.01 Å", "Ir": "4 Zn at 2.60 Å, 4 Mn at 2.60 Å and 6 Ir at 3.01 Å", "Zn": "8 Ir at 2.60 Å and 6 Mn at 3.01 Å"}, "lowest_mixture_of_other_formulas": [{"formula": "MnIr", "space_group": "P4/mmm", "share_of_atoms": 0.5, "formation_energy_eV_per_atom": -0.471, "structure_is_by_analogy": true}, {"formula": "IrZn", "space_group": "C2/m", "share_of_atoms": 0.5, "formation_energy_eV_per_atom": -0.24, "structure_is_from": "OQMD"}], "energy_above_that_mixture_meV_per_atom": 15}, "run_times": {"relaxation_and_ground_state": ["The learned potential PET-OMat, first guess at the structure, which DFT may not use (4 atoms): 11 s on 4 vCPUs (AMD EPYC).", "Our DFT code, r²SCAN single point, 8 runs (spin-polarised): from 6 s (4 atoms, 6×6×6 k-mesh) to 25 s (16 atoms, 216 k-points, light settings) on 4 vCPUs (AMD EPYC), summing to 1.7 min.", "Our DFT code, r²SCAN relaxation (4 atoms, 9×9×9 k-mesh, spin-polarised, 5 steps): 8 s on 4 vCPUs (AMD EPYC).", "Our DFT code, r²SCAN relaxation, 3 runs (spin-polarised): from 9 s (4 atoms, 16×16×16 k-mesh, 4 steps) to 12 s (8 atoms, 864 k-points, 4 steps) on 16 vCPUs (AMD EPYC), summing to 30 s.", "Our DFT code, r²SCAN single point with band energies (8 atoms, 864 k-points, bands at 213 k-points, spin-polarised): 16 s on 16 vCPUs (AMD EPYC).", "Our DFT code, r²SCAN single point with density of states (8 atoms, 196 k-points, 1,568-point k-mesh for the density of states, spin-polarised): 12 s on 16 vCPUs (AMD EPYC).", "Our DFT code, r²SCAN+SOC single point with density of states (8 atoms, 196 k-points, 1,568-point k-mesh for the density of states): 52 s on 16 vCPUs (AMD EPYC).", "Together these used 37 vCPU-minutes."]}}